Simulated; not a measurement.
{"material": "amorphous Sn₄₄Si₂₉Zn₁₅In₁₂ oxide", "nominal_atomic_percent": {"In": 4.3, "O": 64.16, "Si": 10.39, "Sn": 15.77, "Zn": 5.38}, "how_its_cells_were_made": "The learned potential PET-MAD-S 1.6 cooled 6 melts of about 100 atoms (starting temperature 3700 to 3800 K) at 82 to 85 K/ps, with its pressure corrected to DFT's, to 45% of their starting temperature, and then to 300 K in a few ps. VASP, in r²SCAN+rVV10 without spin, then relaxed each glass's atoms and volume at 0 K. Springs kept the hot anions from pairing. So fast a quench leaves more disorder than a real glass has, and the composition may really crystallise or unmix.", "cell": "Number 4 of 6. One cell's values scatter about the glass's.", "atoms_in_the_cell": {"In": 4, "O": 64, "Si": 11, "Sn": 15, "Zn": 6}, "structure": {"method": "A learned potential's quench, last relaxed in r²SCAN+rVV10 by our DFT code.", "cubic_cell_side_angstrom": 11.036, "positions_angstrom": {"In": [[7.95, 8.02, 1.97], [10.32, 9.7, 6.74], [8.93, 8.09, 10.04], [8.86, 2.1, 6.1]], "O": [[0.78, 0.88, 3.43], [8.91, 7.09, 3.74], [8.89, 8.69, 7.91], [5.59, 0.65, 3.77], [1.25, 4.61, 7.15], [2.45, 5.04, 1.62], [5.27, 4.78, 6.23], [4.88, 10.39, 10.97], [7.63, 3.99, 10.34], [0.23, 3.38, 1.9], [2.42, 8.29, 10.0], [10.9, 8.8, 9.9], [10.57, 7.76, 5.78], [9.73, 5.56, 7.28], [7.23, 1.17, 0.81], [4.92, 1.97, 8.31], [3.16, 6.19, 7.59], [10.78, 0.47, 5.83], [0.8, 6.8, 8.49], [10.36, 2.87, 7.53], [8.9, 0.33, 7.42], [9.44, 9.55, 4.55], [6.56, 5.59, 4.03], [4.57, 6.93, 5.24], [9.27, 3.7, 4.8], [2.36, 0.32, 5.57], [4.61, 9.31, 4.26], [10.95, 0.42, 9.26], [5.58, 5.02, 8.76], [0.27, 6.28, 0.98], [3.05, 7.5, 3.09], [5.25, 7.31, 9.7], [8.33, 0.94, 4.13], [2.5, 8.52, 5.54], [4.3, 8.74, 7.73], [8.77, 10.59, 10.0], [7.16, 8.71, 11.02], [1.88, 2.15, 7.9], [4.82, 10.95, 6.34], [6.97, 10.03, 5.34], [10.2, 1.15, 0.96], [6.34, 10.71, 8.51], [8.74, 2.03, 9.46], [7.86, 3.76, 7.32], [6.68, 7.45, 6.93], [8.16, 6.29, 9.36], [5.74, 3.19, 2.92], [2.1, 4.87, 9.72], [1.15, 9.32, 7.76], [3.13, 10.81, 8.77], [9.62, 8.85, 1.01], [0.31, 8.2, 3.2], [1.0, 2.64, 5.43], [3.12, 2.12, 2.19], [1.68, 2.53, 10.88], [7.48, 6.24, 1.15], [7.47, 9.86, 2.77], [0.57, 5.51, 4.17], [1.49, 10.99, 0.38], [8.26, 3.21, 2.16], [10.27, 3.97, 10.4], [5.27, 4.77, 0.85], [6.65, 1.69, 6.53], [3.93, 4.81, 3.88]], "Si": [[9.37, 0.68, 8.92], [5.44, 10.54, 4.83], [5.1, 5.44, 4.74], [10.15, 8.05, 4.23], [0.86, 3.02, 7.04], [1.03, 1.0, 5.0], [8.11, 10.35, 4.14], [1.13, 8.29, 9.05], [3.6, 8.04, 4.48], [1.91, 5.59, 8.34], [5.68, 0.79, 7.49]], "Sn": [[9.1, 4.32, 8.78], [4.18, 9.07, 9.73], [10.6, 10.35, 0.23], [5.95, 3.5, 7.56], [0.97, 4.54, 0.3], [1.27, 1.64, 1.67], [2.88, 9.95, 6.85], [1.36, 6.56, 2.63], [8.91, 2.69, 0.36], [6.81, 10.62, 10.72], [5.01, 6.72, 7.66], [6.44, 5.69, 10.51], [3.99, 3.86, 2.14], [6.96, 1.7, 2.76], [1.83, 1.08, 9.56]], "Zn": [[10.86, 3.78, 3.72], [8.41, 6.83, 7.33], [8.39, 5.33, 4.53], [7.12, 9.31, 7.32], [0.12, 5.9, 6.01], [6.85, 4.71, 2.2]]}}, "density": {"method": "The volume that VASP's r²SCAN+rVV10 gave after the learned potential's quench.", "known_error": "It was 4% from the measured density (root mean square) in 45 oxide glasses and dense films.", "g_per_cm3": 4.9}, "thermal_conductivity": {"method": "Calculated by the harmonic theory of Allen and Feldman, in r²SCAN+rVV10 without spin, by our plane-wave PAW DFT code. That relaxed the cell's atoms again at its volume, to 0.003 eV/Å, and found its force constants by perturbation theory, at 500 eV and Γ. They were interpolated to 4×4×4 wavevectors, with the long-ranged forces of the Born charges. A mode's diffusivity sums its couplings to the others by the heat flux, and we gave that sum's delta function a Gaussian's standard deviation of 1.2 meV, which is four spacings of the lower half of the modes. The modes have Bose–Einstein statistics, and the structure is frozen at every temperature. Anharmonicity, the long free paths of sound waves, any electrons' heat and a film's interfaces are left out.", "known_error": "It usually reads low, and it failed its check on films. For about 55 bulk oxide glasses at room temperature, it gave a median 0.8 of the measured value, and 0.65 to 1.1 for eight in ten. About a quarter of those were measured as diffusivities, which we multiplied by our own heat capacities. For 19 oxide and nitride films the median was 0.8 too, but that range was 0.5 to 1.6, and it predicted the changes between one laboratory's films no better than assuming none. In–Zn and In–Ga–Zn oxides read 0.45 to 0.75, and no oxide of Hf or Zr could be checked. Other temperatures are nearly unchecked, and the cold values can be much lower still, as Si₃N₄'s was at 100 K.", "at_300_k_w_per_m_k": 0.64, "along_x_y_and_z_at_300_k_w_per_m_k": [0.574, 0.732, 0.615], "by_temperature_w_per_m_k": {"100 K": 0.376, "150 K": 0.487, "200 K": 0.558, "250 K": 0.606, "300 K": 0.64, "400 K": 0.684, "500 K": 0.708, "600 K": 0.724}}, "dielectric_response": {"method": "Perturbation theory in r²SCAN+rVV10 by our DFT code, on a shifted 2×2×2 mesh, with the ions' part from the harmonic modes at Γ. One soft mode can dominate that part in a cell.", "known_error": "These weren't themselves checked against measurements. In 356 oxide cells both constants were a median 2% above those of a method in VASP, whose static constant erred by about 25% against measured oxides. That one was 1.6 to 1.8 times too high for five of nine films with much La or Zr, and only 0.4 to 0.6 of the four highest measured constants, those of Nb₂O₅, SrTa₂O₆, LaLuO₃ and a bismuth borate.", "electronic_dielectric_constant": 3.39, "static_dielectric_constant": 9.58, "mean_born_charges_e": {"In": 3.29, "O": -1.88, "Si": 3.32, "Sn": 3.88, "Zn": 2.06}}, "run_times": ["r²SCAN+rVV10 relaxation, perturbation theory with a field and Allen–Feldman sums in our DFT code (100 atoms): 589 s on 16 vCPUs (AMD EPYC)."]}